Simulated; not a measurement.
{"formula": "K2Pd3Se4", "space_group": "Fddd", "property": "large polarons", "method": {"name": "r²SCAN+rVV10, by Fröhlich's model and Feynman's solution of it, from the band masses, the Born charges and the vibrations at Γ, with the response to a field in r²SCAN", "program": "dft", "known_error": "In our tests on six simple semiconductors and halides, the electrons' coupling lay within 20% of the value that follows from measurements in five (listed by Devreese, arXiv:cond-mat/0004497) and was half of it in CuCl (whose measured phonon we took from memory), and holes, edges of d or f bands and compounds of Pb, Bi or Po weren't tested."}, "notes": ["Spin–orbit coupling is left out. Where an edge is made of the levels of Se, other than s levels, it can change that carrier's mass severalfold, and the other values change with the mass.", "Masses are in electron masses, at the polar phonons' energy from each band edge, and α is the Fröhlich coupling. The model leaves out short-range forces, which can trap a carrier whatever its α.", "Here k is in the reciprocal vectors of the cell that is given."], "caution": "Some of these results are doubtful; see the notes after them.", "structure": {"origin_choice": 2, "cell": {"a": 6.32, "b": 10.888, "c": 25.973}, "sites": [["K", "16g", 0.125, 0.125, 0.5513], ["Pd", "8a", 0.125, 0.125, 0.125], ["Pd", "16g", 0.125, 0.125, 0.3741], ["Se", "32h", 0.1189, 0.2922, 0.0609]], "relaxed_in": "r²SCAN+rVV10", "starting_structure": "a calculated one from the Materials Project"}, "values": {"electron_frohlich_coupling": 1.07, "electron_polaron_binding_meV": 15, "electron_polaron_mass_m_e": 0.8, "hole_frohlich_coupling": 1.5, "hole_polaron_binding_meV": 22, "hole_polaron_mass_m_e": 1.8, "mean_longitudinal_polar_phonon_meV": 14}, "ground_state": {"method": "r²SCAN+rVV10", "program": "dft", "energy_above_hull_meV_per_atom": 0, "magnetic_order": "none"}, "notes_on_the_results": {"notes": ["ε∞ is 7.82 and ε₀ is 11.4, and 1/ε∞ − 1/ε₀, as a mean over directions, is 0.0402. The longitudinal polar modes that screen most lie between 12 and 27 meV.", "Electrons, at a point near k = (0.25, 0.68, 0): the conductivity mass is 0.65, and α uses ⟨√m⟩² = 0.72. Summed over the polar modes, α is 1.07, and with a mean phonon of 14 meV the length √(ħ/2mω) is 19.4 Å. The polaron is bound by 15.2 meV, and its mass is 0.80. With the band's anisotropy, the coupling adds to the polaron's mass, to first order, as α = 1.19 would in a round band. By direction and band, the masses run from about 0.47 to 1.9 or more, so one mass stands for them only roughly. Another valley at a point near k = (0.5, 0, 0), 0.10 eV further from the gap, is left out.", "Holes, at a point near k = (0.68, 0, 0): the conductivity mass is 1.3, and α uses ⟨√m⟩² = 1.4. Summed over the polar modes, α is 1.50, and with a mean phonon of 14 meV the length √(ħ/2mω) is 13.8 Å. The polaron is bound by 21.8 meV, and its mass is 1.8. By direction and band, the masses run from about 0.87 to 3.4 or more, so one mass stands for them only roughly.", "Each band within 0.12 eV of an edge is calculated out to 0.4 Å⁻¹ from it, and interpolated smoothly between the calculated directions. The conductivity mass is from the carriers' mean squared speed in those bands, by Boltzmann's weights. Their kT is set to two fifths of the phonons' energy, so that a parabolic band's current would be carried at that energy.", "For the coupling and the range of masses, a band is taken as a parabola in each direction, which understates α and the polaron's mass where it flattens further out. Where it doesn't reach the phonons' energy, the parabola is fitted where it comes nearest to that, and is rough. In the coupling, a split-off band counts by its Boltzmann factor at 300 K, or is left out if it's over 0.04 eV away and flat in some direction. A polaron's mass is the conductivity mass times the factor that Feynman's whole solution gives for the ellipsoid that best fits its band.", "With so narrow a calculated gap, ε∞ and a light band's mass can be far off, and the polarons' values with them.", "The remaining notes are on the crystal's structure and ground state.", "An estimate puts this formula's other structure higher. It rests on a stored DFT result in the DFT code's r²SCAN, shifted by a fit to the scale of the DFT code's r²SCAN+rVV10. Only the shift depends on a structure that a learned potential relaxed.", "At its size, the gap in r²SCAN+rVV10 is typically 20 to 40% too narrow, by our tests, and can be under half the real one."]}, "run_times": {"this_property": ["r²SCAN+rVV10 finite-difference Γ-point phonons with their ground state (18 atoms, 75 k-points): 13 s on one H100 GPU.", "r²SCAN DFPT permittivity and Born charges with their ground state (18 atoms, 75 k-points, further k-points of its own for the field's response): 55 s on 16 vCPUs (Intel Xeon).", "r²SCAN+rVV10 single point with band energies, 7 runs (18 atoms, 75 k-points): from 7 s (bands at 1 k-point) to 28 s (bands at 197 k-points) on 16 vCPUs (AMD EPYC), summing to 93 s.", "Together these used 39 vCPU-minutes and 13 s of an H100."]}}